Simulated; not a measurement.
{"formula": "In3Ga8", "space_group": "Immm", "property": "Bader charges", "method": {"name": "r²SCAN, with Bader's analysis of the density", "program": "our DFT code", "known_error": "In our tests on over 100 crystals, our DFT code's and VASP's mean charges of an element differed by 0.01 e in the median, and by about 0.3 e at most, in perchlorates, where our DFT code's match a calculation with all the electrons."}, "notes": ["Sites are numbered by element in the order of the structure's list, and are given only where an element's atoms differ by 0.05 e or more.", "A Bader charge is not an oxidation state: in a salt it's usually smaller, and in an alloy it also counts how the atoms share the space.", "Our own script averages the atoms' charges, and gives any maximum of the density on a bond between two like atoms of a non-metal or metalloid to those atoms.", "Electrons between the atoms, as in an electride, count as an atom's unless the density has a maximum there."], "structure": {"cell": {"a": 4.21, "b": 4.198, "c": 26.617}, "sites": [["In", "2a", 0, 0, 0], ["In", "4j", 0.5, 0, 0.3633], ["Ga", "4i", 0, 0, 0.2503], ["Ga", "4i", 0, 0, 0.4536], ["Ga", "4j", 0.5, 0, 0.0966], ["Ga", "4j", 0.5, 0, 0.19]], "relaxed_in": "r²SCAN", "starting_structure": "a calculated one from the Alexandria database"}, "values": {"mean_charges_e": {"In": 0.32, "Ga": -0.12}, "charges_of_unlike_sites_e": {"Ga1": 0.02, "Ga2": -0.15, "Ga3": -0.16, "Ga4": -0.17}, "mean_basin_volumes_Å3": {"In": 25.5, "Ga": 19.8}}, "ground_state": {"method": "r²SCAN", "program": "our DFT code", "energy_above_hull_meV_per_atom": 71, "magnetic_order": "none"}, "run_times": {"this_property": ["Our DFT code, r²SCAN single point with Bader charges (11 atoms, 400 k-points): 41 s on 4 vCPUs (AMD EPYC)."]}}